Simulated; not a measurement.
{"formula": "SrNi6Zn6", "space_group": "Immm", "property": "orbital make-up of the electronic states", "method": {"name": "r²SCAN, with Löwdin's projections of the states", "program": "our DFT code", "known_error": "In our tests on 61 crystals, our DFT code and VASP agreed within 0.05 eV on a centre and 1 point on a share nine times in ten, but another choice of orbitals often changes a share by 10 to 60% of itself, and typically moves a centre by 0.1 eV, or by 0.3 for an early metal's d and 0.7 for a metal's p."}, "notes": ["Our DFT code projects the states on free atoms' orbitals, made orthogonal by Löwdin's method, and our own script averages over energy, so counts and shares are approximate.", "A shell's centre is the mean energy of the middle 80% of its filled states, over all its element's atoms, and its marks are the means around their 10% and 90% points. Its count includes its share of the bonds, so a formally empty shell has one too.", "In our tests against measurement (in arXiv:1505.05245 and arXiv:2007.11150), r²SCAN put the d states of Zn and Cd 1.6 to 3.2 eV too high.", "Energies are from the Fermi level, and states are counted down to −12 eV, or −17 for Zn 3d. A shell may have gaps between its marks, so its centre is a mean and needn't be a level. Weight in a distant band can pull a mark far out, and the centre too.", "Densities of states are of both spins, and are converged to about 5%, except beside narrow peaks and in dips. Those at the Fermi level are averaged over about 0.1 eV, so beside a steep edge they take in its tail.", "The rest of the states lies in shells that aren't named, such as most elements' outer s, or in no orbital, as between the atoms. Most metals' empty p shells aren't projected on, so their neighbours' counts and shares take in part of that weight.", "The empty d shell of Sr is projected on for the shares, and not for the counts.", "The d shell of Sr is wide enough to take in part of the neighbours' states, so its weight at the Fermi level can be too high."], "structure": {"cell": {"a": 4.933, "b": 8.316, "c": 8.599}, "sites": [["Sr", "2a", 0, 0, 0], ["Ni", "4h", 0, 0.2593, 0.5], ["Ni", "8k", 0.25, 0.25, 0.25], ["Zn", "4g", 0, 0.3447, 0], ["Zn", "4i", 0, 0, 0.3523], ["Zn", "4j", 0.5, 0, 0.2107]], "relaxed_in": "r²SCAN", "starting_structure": "a calculated one from the Alexandria database"}, "values": {"filled_shells": {"Ni 3d": {"electrons_per_atom": 9.0, "centre_eV": -1.63, "lower_mark_eV": -3.1, "upper_mark_eV": -0.6}, "Zn 3d": {"electrons_per_atom": 10.0, "centre_eV": -7.39, "lower_mark_eV": -7.8, "upper_mark_eV": -7.0}}, "states_at_the_fermi_level_per_eV_per_atom": 0.5, "mean_states_per_eV_per_atom_in_ranges_from_the_fermi_level": {"−1.5 to 0 eV": 1.45, "−0.3 to 0 eV": 0.63, "0 to 0.3 eV": 0.43, "0 to 1.5 eV": 0.42}, "shares_at_the_fermi_level_percent": {"Ni 3d": 60, "Sr 4d": 7, "Zn 3d": 1, "the rest": 32}, "states_at_the_fermi_level_per_eV_per_atom_of_its_element": {"Sr 4d": 0.44, "Ni 3d": 0.65, "Zn 3d": 0.011}}, "ground_state": {"method": "r²SCAN", "program": "our DFT code", "energy_above_hull_meV_per_atom": 66, "magnetic_order": "none"}, "notes_on_the_results": {"notes": ["Within 1.5 eV of the Fermi level the density of states, per eV and atom and averaged over about 0.1 eV, is highest (2.57) at −0.70 eV. It stays above half of that from −2.38 to −0.53 eV, which reaches beyond those 1.5 eV. Within 1.5 eV of the Fermi level it is lowest (0.33) at +0.50 eV."]}, "run_times": {"this_property": ["Our DFT code, r²SCAN single point with density of states, 2 runs (13 atoms, 8×8×8 k-mesh, 15×15×15 k-mesh for the density of states): 99 s to 2.5 min each on 16 vCPUs (Intel Xeon).", "Of these, the runs added for the analysis of the shells (methods run: r²SCAN) used 26 vCPU-minutes.", "Of these, the runs added for the analysis of the Fermi level (methods run: r²SCAN) used 40 vCPU-minutes.", "A calculation may also rest on runs that weren't added for it."]}}